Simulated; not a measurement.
{"subject": "A step of wet etching: the Hf–O bond of Hf(OH)₃–OHf(OH)₃, attacked in water by H₃PO₄, with 3 further water molecules", "context": "The cluster is a free molecule that stands for one site of HfO₂, with no lattice to hold it. A metal starts with at most four neighbours here, fewer than it has in many solids, and so may react far more easily than its film. Its levels include its uptake of water, which is taken to be fast, so they aren't like for like with a nonmetal's. It can take up only the case's own few waters, which it shares with any second metal, so it may still have too few. The etchant is met in hot phosphoric acid. Clusters and etchants are crossed systematically, so this needn't be a workable etch, and one step's rate isn't a film's etch rate.", "cluster_smiles": "[OH][Hf]([OH])([OH])[O:2][Hf:1]([OH])([OH])[OH]", "etchant_smiles": "[OH:3]P(O)(O)=O", "numbered_atoms": "1 is the centre, 2 leaves it, and 3 or an atom like it attacks. Protons on N, O, S and halogens are free to move, so the names are of the starting forms.", "total_charge": 0, "method": {"search": "A learned potential (OrbMol-v2), with a correction for the solvent that we fitted to DFT, searched at random for the complexes, intermediates and saddles, with protons passing directly or by way of the other molecules. It kept only paths on which the named etchant breaks the named bond, though a water may bind the centre too, and which leave the cluster's other bonds whole. So an attack by another of the molecules, on another bond or on a capping group may be faster. It also left out structures with a further bridge to a metal, which can be much lower. Most of that search ran on a quicker network that we taught to copy the potential, which then refined the lowest. A second search tried more of the waters on each metal, and other ways of sharing them and their protons, at the minima and saddles of the likelier paths, and a third did so again at those that then seemed to decide the barrier. DFT converged those that seemed clearly lower, and ωB97M-V chose among them. B3LYP-D4 binds each of a metal's ligands about 10 kJ/mol more weakly than ωB97M-V. That, and its liking for H₃O⁺, were then allowed for in choosing those forms, the paths and the side wells. All structures are closed shells, so no path by way of radicals, or of the solid's own electrons and holes, was searched.", "structures_and_vibrations": "B3LYP-D4 in PySCF, in a C-PCM continuum of water with SMD's radii (but at least 2 Å for metals), then converged the lowest candidates, followed each saddle downhill to both its ends by relaxations in short steps, and gave the vibrations, by differences of its forces. Its basis is def2-SVP on H to F, and def2-TZVP on heavier atoms without the main groups' f functions, with diffuse functions on N, chalcogens and halogens. Every structure, vibration and energy here is from DFT or beyond. ", "energies": "Final energies are single points by PySCF, in the def2-TZVPD basis with density fitting, in SMD's continuum of water at 25 °C, with SMD18's radii for Br and I and at least 2 Å for each metal. Elements past Kr have def2's scalar-relativistic core potentials, and there is no other relativity, no spin–orbit coupling and no counterpoise correction. The second continuum is C-PCM, with 1.2 times the van der Waals radii (1.32 Å for H, and at least 2.4 Å for metals) and no surface tensions. The values in a vacuum are on the same structures. There most ions with two or more negative charges don't bind their last electrons, which only the basis holds in. CCSD(T) is a composite estimate of its basis limit in a vacuum, with ωB97M-V's solvation energy added: Hartree–Fock in quadruple zeta, MP2's correlation extrapolated from triple and quadruple zeta (both by PySCF), and Psi4's DLPNO-CCSD(T) less its local MP2 in triple zeta, with its normal cut-offs, but for a tight one on pairs and looser ones on triples. The bases are jun-cc-pV(n+d)Z for H, B to F and Al to Cl, cc-pwCVnZ for the d block, and aug-cc-pwCVnZ less its highest diffuse shell for the heavier p block, with core potentials from Cu on. The d block's outer cores and the heavier p block's d shells are correlated, and other cores are frozen. On 14 small reactions of ours, the local approximation was 0.014 eV (0.6% of their mean size) from canonical CCSD(T) on average, and at most 0.04 eV (3%), and bound every complex a little too weakly.", "charges_and_bond_orders": "Charges, Wiberg's bond orders (both in intrinsic atomic orbitals) and frontier levels are ωB97M-V's in SMD. Atoms are numbered by their lines in that point's own structure, and angles are in degrees.", "free_energies": "A free energy adds to each method's energy the zero-point and thermal terms of a rigid rotor and harmonic oscillator, with Grimme's free-rotor entropy for soft modes, at 1 mol/L. Each state is the lowest arrangement that was found for it, with no symmetry number or entropy of conformers, so values are for one bond. Changes of conformer and of hydrogen bonds, the moves of protons away from an intermediate's centre or within the reactants' and products' complexes, and a metal's uptake of water are all taken to be fast.", "barriers_and_rates": "The barrier is the largest rise in free energy along the path, from the separate reactants, their complex, or any intermediate that is reached before that rise's top. B3LYP-D4, with estimated thermal terms, judges which minima off the path are so reached. But where such a minimum seemed deep enough to raise the barrier, and its way in lay within about 30 kJ/mol of that top, ωB97M-V at 25 °C settles it for all methods. Every method's barrier is along the path that is lowest by ωB97M-V, which needn't be its own lowest. Rates are Eyring's, with no tunnelling or recrossing. The continuum is that of pure water at 25 °C at every temperature, which is a rough stand-in for a hot or concentrated bath, and its own entropy is counted in the energy. Bringing molecules together costs a gas's entropy here, so a barrier from the separate reactants probably grows too fast with temperature, by roughly 15 kJ/mol in 100 K, and these rates give no reliable activation energy."}, "known_errors": "These calculations missed their check against measurements, in every method. On 31 measured rates of molecules in water, ωB97M-V's barriers are 13 kJ/mol (17%) off on average, which is over a hundredfold in rate. It orders 49 of 53 clearly different pairs of molecules' rates rightly, but its differences are about as far off as the measured ones are large. Against 19 etch rates of Si, Ge and their compounds, each taken as one site's barrier, it's 27 kJ/mol (30%) off, and orders only 16 of 21 clear pairs rightly, so it doesn't predict selectivities. Its 22 activation energies are 30 kJ/mol (51%) too low on average. No molecule tested an oxidation, fluoride's attack on Si, or any bond of Si or Ge but Si–O, and nothing tested HfO₂, ZrO₂, a low-k film or any III–V compound but AlN. For metals, ωB97M-V's barriers are 15 kJ/mol (29%) too low on average for eight exchanges on dissolved Al and Ga. Against nine etch rates of metals' oxides they are 44 (54%) too low, and order only 8 of 14 clear pairs rightly. In our own tests, three new searches in place of the one, with an earlier and less thorough way of following them up, moved 102 barriers by 4 kJ/mol (6%) on average, 13 of them by over 10, and by at most 26. Converging and vibrating the structures again in a triple-zeta basis on every atom moved 21 smaller cases' barriers by 1.2 kJ/mol (1.4%) on average, and by at most 4. The forces leave out the grid's response. Adding it, on a finer grid, moved 34 structures' free energies by 0.3 kJ/mol on average (0.4% of a typical barrier), and by at most 3.", "separate_reactants": {"about": "The zero of every level is the cluster alone at 1 mol/L, and the etchant together with its waters at 1 mol/L, each in the continuum. Its metal has taken up no more water there, so the other levels include any that it then binds.", "cluster": {"centre": "Hf6", "centre's_charge": 1.86, "centre's_neighbours": [{"atoms": "Hf6–O5", "group": "O(Hf), which leaves", "length_ang": 1.968, "bond_order": 0.92, "charge": -0.86, "hydrogen_bonds_accepted": 0}, {"atoms": "Hf6–O7", "group": "OH", "length_ang": 1.984, "bond_order": 0.88, "charge": -0.87, "hydrogen_bonds_accepted": 0, "angle_from_the_leaving_atom": 113}, {"atoms": "Hf6–O8", "group": "OH", "length_ang": 2.009, "bond_order": 0.8, "charge": -0.87, "hydrogen_bonds_accepted": 1, "angle_from_the_leaving_atom": 103}, {"atoms": "Hf6–O9", "group": "OH", "length_ang": 1.998, "bond_order": 0.85, "charge": -0.88, "hydrogen_bonds_accepted": 0, "angle_from_the_leaving_atom": 109}], "highest_filled_eV": -10.87, "lowest_empty_eV": 0.514}, "etchant_with_its_waters": {"molecules": "H₃PO₄ + 3 H₂O", "highest_filled_eV": -11.023, "imaginary_modes_counted_as_real_per_cm": ["14i"]}}, "mechanism": "binding first: the metal takes a new group, beside its waters or in place of one, and the bond breaks afterwards", "lowest_path_found": [{"point": "the reactants' complex", "molecules": "Hf₂H₁₃O₁₀⁺ + H₂PO₄⁻", "free_energy_at_25_C_kJ_per_mol": {"ωB97M-V": -109.7, "PBE0-D3(BJ)": -93.1, "r²SCAN-D4": -107.3, "LC-ωPBE-D3(BJ)": -110.5, "ωB97M-V in C-PCM": -132.0}, "energy_without_thermal_terms_by_ωB97M-V_kJ_per_mol": -194.6, "centre": "Hf6", "centre's_charge": 1.84, "centre's_neighbours": [{"atoms": "Hf6–O5", "group": "OH(Hf), which leaves", "length_ang": 2.116, "bond_order": 0.54, "charge": -0.81, "hydrogen_bonds_accepted": 0}, {"atoms": "Hf6–O7", "group": "OH", "length_ang": 1.968, "bond_order": 0.96, "charge": -0.81, "hydrogen_bonds_accepted": 0, "angle_from_the_leaving_atom": 161}, {"atoms": "Hf6–O8", "group": "OH", "length_ang": 2.006, "bond_order": 0.8, "charge": -0.83, "hydrogen_bonds_accepted": 1, "angle_from_the_leaving_atom": 92}, {"atoms": "Hf6–O9", "group": "OH₂", "length_ang": 2.219, "bond_order": 0.41, "charge": -0.7, "hydrogen_bonds_accepted": 0, "angle_from_the_leaving_atom": 78}, {"atoms": "Hf6–O15", "group": "OH", "length_ang": 2.023, "bond_order": 0.76, "charge": -0.83, "hydrogen_bonds_accepted": 1, "angle_from_the_leaving_atom": 87}]}, {"point": "saddle 1", "what": "Between the two ends of its descents, Hf6–O10 forms.", "unstable_mode_per_cm": "67i", "that_mode_mostly_changes": ["Hf6–O10"], "free_energy_at_25_C_kJ_per_mol": {"ωB97M-V": -94.5, "PBE0-D3(BJ)": -80.1, "r²SCAN-D4": -96.0, "LC-ωPBE-D3(BJ)": -98.9, "ωB97M-V in C-PCM": -116.0}, "energy_without_thermal_terms_by_ωB97M-V_kJ_per_mol": -174.4, "centre": "Hf6", "centre's_charge": 1.84, "centre's_neighbours": [{"atoms": "Hf6–O5", "group": "OH(Hf), which leaves", "length_ang": 2.138, "bond_order": 0.51, "charge": -0.81, "hydrogen_bonds_accepted": 0}, {"atoms": "Hf6–O7", "group": "OH", "length_ang": 2.05, "bond_order": 0.71, "charge": -0.82, "hydrogen_bonds_accepted": 1, "angle_from_the_leaving_atom": 87}, {"atoms": "Hf6–O8", "group": "OH", "length_ang": 1.99, "bond_order": 0.88, "charge": -0.89, "hydrogen_bonds_accepted": 0, "angle_from_the_leaving_atom": 131}, {"atoms": "Hf6–O9", "group": "OH", "length_ang": 1.986, "bond_order": 0.91, "charge": -0.85, "hydrogen_bonds_accepted": 0, "angle_from_the_leaving_atom": 119}, {"atoms": "Hf6–O10", "group": "O(P)", "length_ang": 3.201, "bond_order": 0.06, "charge": -1.03, "hydrogen_bonds_accepted": 2, "angle_from_the_leaving_atom": 73}, {"atoms": "Hf6–O15", "group": "OH₂", "length_ang": 2.238, "bond_order": 0.38, "charge": -0.73, "hydrogen_bonds_accepted": 0, "angle_from_the_leaving_atom": 80}], "other_imaginary_modes_counted_as_real_per_cm": ["46i"]}, {"point": "intermediate 1", "what": "an intermediate with the bond whole, and a new group other than water on the metal", "molecules": "Hf₂H₁₅PO₁₄", "free_energy_at_25_C_kJ_per_mol": {"ωB97M-V": -153.8, "PBE0-D3(BJ)": -125.8, "r²SCAN-D4": -144.2, "LC-ωPBE-D3(BJ)": -153.3, "ωB97M-V in C-PCM": -189.8}, "energy_without_thermal_terms_by_ωB97M-V_kJ_per_mol": -244.4, "centre": "Hf6", "centre's_charge": 1.76, "centre's_neighbours": [{"atoms": "Hf6–O5", "group": "OH(Hf), which leaves", "length_ang": 2.147, "bond_order": 0.49, "charge": -0.81, "hydrogen_bonds_accepted": 0}, {"atoms": "Hf6–O7", "group": "OH₂", "length_ang": 2.305, "bond_order": 0.33, "charge": -0.72, "hydrogen_bonds_accepted": 0, "angle_from_the_leaving_atom": 78}, {"atoms": "Hf6–O9", "group": "OH", "length_ang": 2.039, "bond_order": 0.73, "charge": -0.83, "hydrogen_bonds_accepted": 1, "angle_from_the_leaving_atom": 100}, {"atoms": "Hf6–O14", "group": "O(P)", "length_ang": 2.07, "bond_order": 0.65, "charge": -0.95, "hydrogen_bonds_accepted": 0, "angle_from_the_leaving_atom": 87}, {"atoms": "Hf6–O15", "group": "OH", "length_ang": 1.987, "bond_order": 0.92, "charge": -0.83, "hydrogen_bonds_accepted": 0, "angle_from_the_leaving_atom": 157}, {"atoms": "Hf6–O16", "group": "OH₂", "length_ang": 2.228, "bond_order": 0.39, "charge": -0.71, "hydrogen_bonds_accepted": 0, "angle_from_the_leaving_atom": 77}]}, {"point": "saddle 2", "what": "Between the two ends of its descents, Hf6–O5 breaks.", "unstable_mode_per_cm": "76i", "that_mode_mostly_changes": ["O5–Hf6"], "free_energy_at_25_C_kJ_per_mol": {"ωB97M-V": -109.6, "PBE0-D3(BJ)": -90.5, "r²SCAN-D4": -107.3, "LC-ωPBE-D3(BJ)": -111.7, "ωB97M-V in C-PCM": -143.5}, "energy_without_thermal_terms_by_ωB97M-V_kJ_per_mol": -183.5, "centre": "Hf6", "centre's_charge": 1.8, "centre's_neighbours": [{"atoms": "Hf6–O5", "group": "OH(Hf), which leaves", "length_ang": 3.301, "bond_order": 0.05, "charge": -0.8, "hydrogen_bonds_accepted": 1}, {"atoms": "Hf6–O7", "group": "OH", "length_ang": 2.084, "bond_order": 0.64, "charge": -0.85, "hydrogen_bonds_accepted": 1, "angle_from_the_leaving_atom": 83}, {"atoms": "Hf6–O8", "group": "OH", "length_ang": 1.981, "bond_order": 0.92, "charge": -0.84, "hydrogen_bonds_accepted": 0, "angle_from_the_leaving_atom": 175}, {"atoms": "Hf6–O9", "group": "OH", "length_ang": 2.071, "bond_order": 0.65, "charge": -0.85, "hydrogen_bonds_accepted": 1, "angle_from_the_leaving_atom": 75}, {"atoms": "Hf6–O14", "group": "O(P)", "length_ang": 2.111, "bond_order": 0.57, "charge": -0.97, "hydrogen_bonds_accepted": 0, "angle_from_the_leaving_atom": 73}, {"atoms": "Hf6–O17", "group": "OH", "length_ang": 2.077, "bond_order": 0.66, "charge": -0.85, "hydrogen_bonds_accepted": 1, "angle_from_the_leaving_atom": 71}]}, {"point": "the products' complex", "molecules": "HfH₉PO₉ + HfH₆O₅", "free_energy_at_25_C_kJ_per_mol": {"ωB97M-V": -111.9, "PBE0-D3(BJ)": -95.6, "r²SCAN-D4": -111.5, "LC-ωPBE-D3(BJ)": -114.5, "ωB97M-V in C-PCM": -139.9}, "energy_without_thermal_terms_by_ωB97M-V_kJ_per_mol": -194.7, "centre": "Hf6", "centre's_charge": 1.75, "centre's_neighbours": [{"atoms": "Hf6–O5", "group": "OH(Hf), which leaves", "length_ang": 4.539, "bond_order": 0, "charge": -0.88, "hydrogen_bonds_accepted": 0}, {"atoms": "Hf6–O7", "group": "OH", "length_ang": 1.997, "bond_order": 0.87, "charge": -0.86, "hydrogen_bonds_accepted": 0}, {"atoms": "Hf6–O8", "group": "OH", "length_ang": 1.991, "bond_order": 0.89, "charge": -0.85, "hydrogen_bonds_accepted": 0}, {"atoms": "Hf6–O9", "group": "OH₂", "length_ang": 2.194, "bond_order": 0.44, "charge": -0.7, "hydrogen_bonds_accepted": 0}, {"atoms": "Hf6–O14", "group": "O(P)", "length_ang": 2.085, "bond_order": 0.59, "charge": -0.95, "hydrogen_bonds_accepted": 0}, {"atoms": "Hf6–O15", "group": "OH₂", "length_ang": 2.227, "bond_order": 0.41, "charge": -0.7, "hydrogen_bonds_accepted": 0}, {"atoms": "Hf6–O16", "group": "OH₂", "length_ang": 2.241, "bond_order": 0.38, "charge": -0.72, "hydrogen_bonds_accepted": 0}]}], "barrier": {"at_25_C_kJ_per_mol": {"ωB97M-V": 54.5, "PBE0-D3(BJ)": 49.5, "r²SCAN-D4": 48.7, "LC-ωPBE-D3(BJ)": 52.7, "ωB97M-V in C-PCM": 57.5}, "range_over_the_methods_kJ_per_mol": 8.8, "that_range_as_percent_of_ωB97M-V's_barrier": 16, "by_ωB97M-V_it_runs": "from intermediate 3, a side well that is reached more easily than that top, to saddle 2", "its_parts_by_ωB97M-V_kJ_per_mol": {"energy_in_a_vacuum": 189.4, "the_continuum": -123.2, "zero_point_energy": -10.2, "thermal_enthalpy": 0.8, "minus_T_times_entropy": -2.3}, "the_same_rise_by_the_structures'_B3LYP-D4_kJ_per_mol": 38.8}, "rates": [{"celsius": 25, "barrier_by_ωB97M-V_kJ_per_mol": 54.5, "log10_of_the_rate_per_second_with_1_mol_per_L_of_etchant": {"ωB97M-V": 3.2, "PBE0-D3(BJ)": 4.1, "r²SCAN-D4": 4.3, "LC-ωPBE-D3(BJ)": 3.6, "ωB97M-V in C-PCM": 2.7}}, {"celsius": 80, "barrier_by_ωB97M-V_kJ_per_mol": 54.3, "log10_of_the_rate_per_second_with_1_mol_per_L_of_etchant": {"ωB97M-V": 4.8, "PBE0-D3(BJ)": 5.6, "r²SCAN-D4": 5.7, "LC-ωPBE-D3(BJ)": 5.1, "ωB97M-V in C-PCM": 4.3}}, {"celsius": 160, "barrier_by_ωB97M-V_kJ_per_mol": 54.1, "log10_of_the_rate_per_second_with_1_mol_per_L_of_etchant": {"ωB97M-V": 6.4, "PBE0-D3(BJ)": 7.0, "r²SCAN-D4": 7.1, "LC-ωPBE-D3(BJ)": 6.7, "ωB97M-V in C-PCM": 5.9}}], "another_path": {"mechanism": "binding first: the metal takes a new group, beside its waters or in place of one, and the bond breaks afterwards", "points": ["the reactants' complex", "saddle 1", "intermediate 1", {"point": "saddle 3", "what": "Between the two ends of its descents, H28 moves from O13 to O5.", "unstable_mode_per_cm": "584i", "that_mode_mostly_changes": ["O13–H28", "O5–H28"], "free_energy_at_25_C_kJ_per_mol": {"ωB97M-V": -131.3, "PBE0-D3(BJ)": -111.5, "r²SCAN-D4": -132.4, "LC-ωPBE-D3(BJ)": -133.8, "ωB97M-V in C-PCM": -149.5}, "energy_without_thermal_terms_by_ωB97M-V_kJ_per_mol": -213.9, "note": "By ωB97M-V, with the thermal terms, it lies under a neighbouring minimum, and so is no barrier from that side.", "centre": "Hf6", "centre's_charge": 1.76, "centre's_neighbours": [{"atoms": "Hf6–O5", "group": "OH₂(Hf), which leaves", "length_ang": 2.385, "bond_order": 0.27, "charge": -0.73, "hydrogen_bonds_accepted": 0}, {"atoms": "Hf6–O7", "group": "OH", "length_ang": 1.979, "bond_order": 0.92, "charge": -0.83, "hydrogen_bonds_accepted": 0, "angle_from_the_leaving_atom": 85}, {"atoms": "Hf6–O8", "group": "OH", "length_ang": 1.984, "bond_order": 0.92, "charge": -0.83, "hydrogen_bonds_accepted": 0, "angle_from_the_leaving_atom": 176}, {"atoms": "Hf6–O9", "group": "OH₂", "length_ang": 2.212, "bond_order": 0.41, "charge": -0.72, "hydrogen_bonds_accepted": 0, "angle_from_the_leaving_atom": 79}, {"atoms": "Hf6–O14", "group": "O(P)", "length_ang": 2.062, "bond_order": 0.66, "charge": -0.94, "hydrogen_bonds_accepted": 0, "angle_from_the_leaving_atom": 80}, {"atoms": "Hf6–O16", "group": "OH₂", "length_ang": 2.231, "bond_order": 0.38, "charge": -0.72, "hydrogen_bonds_accepted": 0, "angle_from_the_leaving_atom": 85}], "other_changing_bonds": [{"atoms": "O5–H28", "length_ang": 1.171, "bond_order": 0.45}, {"atoms": "O13–H28", "length_ang": 1.253, "bond_order": 0.38}]}, {"point": "intermediate 2", "what": "an intermediate with the bond whole, and a new group other than water on the metal", "molecules": "Hf₂H₁₅PO₁₄", "free_energy_at_25_C_kJ_per_mol": {"ωB97M-V": -119.1, "PBE0-D3(BJ)": -98.6, "r²SCAN-D4": -117.7, "LC-ωPBE-D3(BJ)": -119.8, "ωB97M-V in C-PCM": -133.7}, "energy_without_thermal_terms_by_ωB97M-V_kJ_per_mol": -210.6, "centre": "Hf6", "centre's_charge": 1.75, "centre's_neighbours": [{"atoms": "Hf6–O5", "group": "OH₂(Hf), which leaves", "length_ang": 2.382, "bond_order": 0.26, "charge": -0.69, "hydrogen_bonds_accepted": 0}, {"atoms": "Hf6–O7", "group": "OH", "length_ang": 1.989, "bond_order": 0.91, "charge": -0.84, "hydrogen_bonds_accepted": 0, "angle_from_the_leaving_atom": 176}, {"atoms": "Hf6–O8", "group": "OH", "length_ang": 1.976, "bond_order": 0.93, "charge": -0.83, "hydrogen_bonds_accepted": 0, "angle_from_the_leaving_atom": 87}, {"atoms": "Hf6–O9", "group": "OH₂", "length_ang": 2.216, "bond_order": 0.41, "charge": -0.72, "hydrogen_bonds_accepted": 0, "angle_from_the_leaving_atom": 77}, {"atoms": "Hf6–O14", "group": "O(P)", "length_ang": 2.047, "bond_order": 0.69, "charge": -0.94, "hydrogen_bonds_accepted": 0, "angle_from_the_leaving_atom": 79}, {"atoms": "Hf6–O16", "group": "OH₂", "length_ang": 2.236, "bond_order": 0.37, "charge": -0.72, "hydrogen_bonds_accepted": 0, "angle_from_the_leaving_atom": 86}], "imaginary_modes_counted_as_real_per_cm": ["46i"]}, {"point": "saddle 4", "what": "Between the two ends of its descents, Hf6–O5 breaks.", "unstable_mode_per_cm": "153i", "that_mode_mostly_changes": ["O5–Hf6"], "free_energy_at_25_C_kJ_per_mol": {"ωB97M-V": -100.0, "PBE0-D3(BJ)": -78.6, "r²SCAN-D4": -96.8, "LC-ωPBE-D3(BJ)": -98.8, "ωB97M-V in C-PCM": -125.4}, "energy_without_thermal_terms_by_ωB97M-V_kJ_per_mol": -191.8, "centre": "Hf6", "centre's_charge": 1.81, "centre's_neighbours": [{"atoms": "Hf6–O5", "group": "OH₂(Hf), which leaves", "length_ang": 3.035, "bond_order": 0.07, "charge": -0.69, "hydrogen_bonds_accepted": 0}, {"atoms": "Hf6–O7", "group": "OH", "length_ang": 2.045, "bond_order": 0.73, "charge": -0.91, "hydrogen_bonds_accepted": 0, "angle_from_the_leaving_atom": 65}, {"atoms": "Hf6–O8", "group": "OH", "length_ang": 1.976, "bond_order": 0.94, "charge": -0.83, "hydrogen_bonds_accepted": 0, "angle_from_the_leaving_atom": 169}, {"atoms": "Hf6–O9", "group": "OH", "length_ang": 2.074, "bond_order": 0.67, "charge": -0.85, "hydrogen_bonds_accepted": 1, "angle_from_the_leaving_atom": 90}, {"atoms": "Hf6–O14", "group": "O(P)", "length_ang": 2.047, "bond_order": 0.69, "charge": -0.94, "hydrogen_bonds_accepted": 0, "angle_from_the_leaving_atom": 74}, {"atoms": "Hf6–O15", "group": "OH₂", "length_ang": 2.23, "bond_order": 0.39, "charge": -0.72, "hydrogen_bonds_accepted": 0, "angle_from_the_leaving_atom": 72}]}, "the products' complex"], "barrier_at_25_C_kJ_per_mol": {"ωB97M-V": 64.1, "PBE0-D3(BJ)": 61.5, "r²SCAN-D4": 59.2, "LC-ωPBE-D3(BJ)": 65.6, "ωB97M-V in C-PCM": 72.0}}, "other_minima": [{"point": "intermediate 3", "what": "an intermediate with the bond whole, and a new group other than water on the metal", "molecules": "Hf₂H₁₃PO₁₃ + H₂O", "free_energy_at_25_C_kJ_per_mol": {"ωB97M-V": -164.1, "PBE0-D3(BJ)": -140.0, "r²SCAN-D4": -156.0, "LC-ωPBE-D3(BJ)": -164.4, "ωB97M-V in C-PCM": -197.4}, "energy_without_thermal_terms_by_ωB97M-V_kJ_per_mol": -249.7, "centre": "Hf6", "centre's_charge": 1.75, "centre's_neighbours": [{"atoms": "Hf6–O5", "group": "OH(Hf), which leaves", "length_ang": 2.104, "bond_order": 0.58, "charge": -0.79, "hydrogen_bonds_accepted": 0}, {"atoms": "Hf6–O7", "group": "OH", "length_ang": 2.049, "bond_order": 0.71, "charge": -0.83, "hydrogen_bonds_accepted": 1, "angle_from_the_leaving_atom": 87}, {"atoms": "Hf6–O8", "group": "OH", "length_ang": 1.981, "bond_order": 0.92, "charge": -0.83, "hydrogen_bonds_accepted": 0, "angle_from_the_leaving_atom": 97}, {"atoms": "Hf6–O9", "group": "OH₂", "length_ang": 2.234, "bond_order": 0.4, "charge": -0.7, "hydrogen_bonds_accepted": 0, "angle_from_the_leaving_atom": 173}, {"atoms": "Hf6–O13", "group": "O(P)", "length_ang": 2.185, "bond_order": 0.49, "charge": -1.0, "hydrogen_bonds_accepted": 0, "angle_from_the_leaving_atom": 88}, {"atoms": "Hf6–O14", "group": "O(P)", "length_ang": 2.224, "bond_order": 0.41, "charge": -0.98, "hydrogen_bonds_accepted": 1, "angle_from_the_leaving_atom": 91}]}], "ways_into_side_wells": [{"from": "intermediate 1", "to": "intermediate 3", "point": "saddle 5", "what": "Between the two ends of its descents, Hf6–O10 forms.", "unstable_mode_per_cm": "78i", "that_mode_mostly_changes": ["Hf6–O10"], "free_energy_at_25_C_kJ_per_mol": {"ωB97M-V": -132.3, "PBE0-D3(BJ)": -100.0, "r²SCAN-D4": -122.3, "LC-ωPBE-D3(BJ)": -128.2, "ωB97M-V in C-PCM": -163.6}, "energy_without_thermal_terms_by_ωB97M-V_kJ_per_mol": -232.1, "centre": "Hf6", "centre's_charge": 1.75, "centre's_neighbours": [{"atoms": "Hf6–O5", "group": "OH(Hf), which leaves", "length_ang": 2.171, "bond_order": 0.45, "charge": -0.81, "hydrogen_bonds_accepted": 0}, {"atoms": "Hf6–O7", "group": "OH", "length_ang": 2.012, "bond_order": 0.85, "charge": -0.86, "hydrogen_bonds_accepted": 0, "angle_from_the_leaving_atom": 157}, {"atoms": "Hf6–O8", "group": "OH", "length_ang": 1.991, "bond_order": 0.9, "charge": -0.84, "hydrogen_bonds_accepted": 0, "angle_from_the_leaving_atom": 107}, {"atoms": "Hf6–O9", "group": "OH₂", "length_ang": 2.288, "bond_order": 0.34, "charge": -0.71, "hydrogen_bonds_accepted": 0, "angle_from_the_leaving_atom": 83}, {"atoms": "Hf6–O10", "group": "O(P)", "length_ang": 2.952, "bond_order": 0.1, "charge": -1.05, "hydrogen_bonds_accepted": 1, "angle_from_the_leaving_atom": 75}, {"atoms": "Hf6–O13", "group": "O(P)", "length_ang": 2.105, "bond_order": 0.59, "charge": -0.97, "hydrogen_bonds_accepted": 0, "angle_from_the_leaving_atom": 81}, {"atoms": "Hf6–O15", "group": "OH₂", "length_ang": 2.323, "bond_order": 0.32, "charge": -0.7, "hydrogen_bonds_accepted": 0, "angle_from_the_leaving_atom": 75}]}], "net_reaction": {"about": "That bond's reaction with the neutral reagent, between separate molecules in the continuum with no explicit water, each at 1 mol/L but for water, which is pure. Against eight measured equilibria, ωB97M-V's net reactions are 28 kJ/mol (109%) too favourable for the four in which HF replaces a borate's OH, and 6 (47%) off on average for the rest.", "smiles": "O=P(O)(O)O + [OH][Hf]([OH])([OH])[O][Hf]([OH])([OH])[OH] >> O=P(O)(O)[O][Hf]([OH])([OH])[OH] + [OH][Hf]([OH])([OH])[OH]", "free_energy_at_25_C_kJ_per_mol": {"ωB97M-V": -20.6, "PBE0-D3(BJ)": -20.7, "r²SCAN-D4": -17.9, "LC-ωPBE-D3(BJ)": -24.4, "CCSD(T)": -14.8, "ωB97M-V in C-PCM": -9.7}, "energy_without_thermal_terms_by_ωB97M-V_kJ_per_mol": -15.7}, "other_saddles_or_held_points": {"about": "These are the structures' own B3LYP-D4 energies, with no thermal terms, above the reactants' complex. None is on the paths above.", "list": [{"between": ["intermediate 1", "an intermediate with the bond whole, and a new group other than water on the metal"], "is_a_saddle": true, "energy_kJ_per_mol": 2.2, "changing_bonds_ang": ["O–H 1.26", "O–H 1.17"]}, {"between": ["the reactants' complex", "an intermediate with the bond whole, and a new group other than water on the metal"], "is_a_saddle": false, "energy_kJ_per_mol": 23.2, "changing_bonds_ang": ["Hf–O 2.86"]}, {"between": ["the reactants' complex", "an intermediate with the bond whole, and a new group other than water on the metal"], "is_a_saddle": true, "energy_kJ_per_mol": 24.1, "changing_bonds_ang": ["Hf–O 3.00"]}, {"between": ["an intermediate with the bond whole, and a new group other than water on the metal", "an intermediate with the bond whole, and a new group other than water on the metal"], "is_a_saddle": true, "energy_kJ_per_mol": 32.4, "changing_bonds_ang": ["O–H 1.23", "O–H 1.02", "O–H 1.19", "O–H 1.58"]}, {"between": ["the reactants' complex", "an intermediate with the bond whole, and a new group other than water on the metal"], "is_a_saddle": true, "energy_kJ_per_mol": 42.8, "changing_bonds_ang": ["Hf–O 3.02"]}, {"between": ["intermediate 1", "an intermediate with the bond whole, and a new group other than water on the metal"], "is_a_saddle": true, "energy_kJ_per_mol": 56.1, "changing_bonds_ang": ["O–H 1.21", "O–H 1.22"]}]}, "starts_in_the_search": 10115, "series": ["M(OH)₃–OM(OH)₃, in which what changes is the element M", "Hf(OH)₃ bound to a metal through O, in which what changes is the group that leaves", "Hf(OH)₃–OHf(OH)₃ with each etchant"], "structures_ang": {"the separate cluster": ["O -1.800 1.002 2.934", "Hf -0.548 -0.175 1.911", "O -1.511 -1.560 0.855", "O 0.728 -0.978 3.224", "O 0.408 0.819 0.498", "Hf 0.603 0.547 -1.441", "O 2.437 0.015 -1.981", "O -0.698 -0.933 -1.832", "O 0.066 2.229 -2.377", "H -2.575 1.449 2.565", "H -1.360 -1.530 -0.115", "H 1.362 -1.684 3.034", "H 3.184 -0.222 -1.414", "H -0.691 -1.492 -2.621", "H 0.396 2.512 -3.241"], "the reactants' complex": ["O 1.047 -2.874 -2.240", "Hf 0.611 -1.201 -1.245", "O 0.126 0.026 -2.805", "O 2.449 -0.352 -1.007", "O -0.189 0.173 0.200", "Hf -1.253 0.077 2.027", "O -2.304 0.622 3.599", "O 0.032 -1.268 2.778", "O -0.598 2.197 1.964", "O 0.085 2.711 -0.460", "P 1.330 3.045 -1.277", "O 1.112 2.459 -2.747", "O 1.706 4.485 -1.378", "O 2.574 2.240 -0.679", "O -2.679 -0.943 1.016", "O -1.540 -1.931 -1.134", "O 0.914 -2.481 0.615", "H 1.091 -3.821 -2.065", "H -0.731 -0.013 -3.253", "H 3.253 -0.703 -1.415", "H -2.721 1.266 4.181", "H -0.077 -1.720 3.627", "H -1.082 2.882 2.449", "H -0.279 2.575 1.080", "H 0.713 1.528 -2.778", "H -0.077 1.099 -0.160", "H -3.490 -1.279 1.424", "H -2.073 -1.633 -0.333", "H 2.526 1.234 -0.785", "H -1.727 -2.871 -1.278", "H 0.620 -2.118 1.504", "H 0.631 -3.408 0.575"], "saddle 1": ["O 0.023 -1.022 3.755", "Hf 0.244 0.161 2.205", "O 0.562 1.899 3.122", "O -1.848 0.670 1.896", "O 0.703 1.007 0.242", "Hf 1.584 0.358 -1.594", "O 2.807 -0.824 -0.449", "O 1.006 -1.015 -2.914", "O 2.983 1.485 -2.443", "O -1.262 -1.090 -1.384", "P -2.513 -0.206 -1.438", "O -3.587 -0.934 -2.420", "O -2.270 1.131 -2.122", "O -3.176 -0.087 -0.065", "O 0.121 1.867 -2.364", "O 2.337 -0.489 2.013", "O -0.320 -1.575 0.911", "H 0.035 -1.883 4.187", "H 0.451 2.164 4.045", "H -2.149 1.558 2.139", "H 3.085 -1.710 -0.721", "H 0.100 -1.310 -2.678", "H 3.932 1.308 -2.369", "H 2.623 -1.230 2.569", "H -3.862 -1.809 -2.100", "H 0.299 1.887 0.166", "H -0.879 1.585 -2.288", "H 0.265 2.181 -3.270", "H -2.406 0.348 1.056", "H 2.619 -0.689 1.040", "H -0.787 -2.327 1.303", "H -0.718 -1.408 -0.028"], "intermediate 1": ["O 0.283 -1.173 3.320", "Hf -1.108 -0.514 2.016", "O -1.678 -2.272 1.104", "O -2.537 -0.301 3.348", "O 0.423 -0.508 0.460", "Hf 0.314 -0.587 -1.683", "O 2.568 -0.871 -1.292", "O -2.395 0.549 0.465", "O -1.636 -0.054 -1.948", "O 2.960 1.516 -0.309", "P 1.725 2.289 -0.716", "O 2.271 3.501 -1.639", "O 0.890 2.878 0.398", "O 0.846 1.413 -1.670", "O 0.743 -1.238 -3.511", "O -0.338 -2.626 -1.068", "O -0.432 1.627 2.228", "H 1.187 -1.400 3.062", "H -2.581 -2.614 1.168", "H -3.268 -0.067 3.926", "H 3.103 -1.035 -2.084", "H -2.176 0.360 -0.504", "H -2.269 -0.648 -2.378", "H 2.891 0.006 -0.901", "H 1.300 -0.355 0.843", "H -2.484 1.511 0.551", "H -0.058 1.903 3.078", "H 1.465 -1.731 -3.922", "H -0.919 -2.598 -0.224", "H -0.782 -3.189 -1.721", "H 1.583 4.139 -1.892", "H 0.108 2.088 1.495"], "saddle 2": ["O 0.262 -2.214 -0.847", "Hf 1.730 -1.328 0.591", "O 3.215 -0.340 1.474", "O 1.952 0.106 -1.131", "O 0.173 -0.231 1.298", "Hf -1.929 0.948 -0.958", "O -0.245 0.855 -2.182", "O -3.294 1.689 -2.187", "O -2.022 -1.113 -1.144", "O -1.960 2.702 2.274", "P -0.696 3.105 1.397", "O 0.524 2.244 1.931", "O -0.390 4.550 1.537", "O -1.005 2.605 -0.034", "O 3.162 -2.514 -0.765", "O 1.703 -2.918 1.786", "O -2.907 0.773 0.865", "H 0.563 -2.542 -1.708", "H 3.671 0.484 1.259", "H 2.518 0.880 -0.987", "H 1.080 0.438 -1.571", "H -4.224 1.844 -1.968", "H -2.699 -1.604 -0.657", "H -3.118 -0.069 1.292", "H -0.702 -0.552 1.554", "H -0.321 0.343 -3.002", "H 3.092 -3.483 -0.779", "H -0.666 -1.791 -0.982", "H 0.413 1.252 1.718", "H 1.284 -3.787 1.762", "H 3.268 -2.233 -1.689", "H -2.433 1.900 1.851"], "the products' complex": ["O -2.638 -0.899 0.901", "Hf -1.469 0.290 2.123", "O -2.708 0.584 3.646", "O -1.612 1.791 0.711", "O -0.152 -1.169 2.464", "Hf 0.241 -0.670 -2.030", "O 1.288 -2.370 -2.016", "O -0.403 -0.681 -3.914", "O -1.381 -1.813 -1.093", "O 2.702 -0.578 1.453", "P 2.277 0.618 0.438", "O 2.024 1.799 1.341", "O 3.353 0.807 -0.611", "O 0.973 0.107 -0.240", "O 1.947 0.563 -2.756", "O -1.206 1.008 -1.697", "O 0.054 1.731 2.958", "H -3.516 -0.589 0.635", "H -2.804 -0.017 4.400", "H -1.162 2.635 0.862", "H 1.251 -3.125 -2.617", "H 0.873 1.785 2.341", "H -1.924 -1.442 -0.289", "H 2.960 -1.396 0.995", "H 0.791 -1.125 2.233", "H -0.563 -0.033 -4.611", "H 2.641 0.701 -2.025", "H 2.400 0.322 -3.579", "H -2.033 1.057 -2.199", "H -1.390 1.348 -0.747", "H -1.204 -2.750 -0.917", "H 0.388 1.509 3.841"], "saddle 3": ["O -2.143 -2.030 0.550", "Hf -0.384 -1.079 1.735", "O -1.263 -1.136 3.526", "O -1.506 0.645 1.134", "O 0.477 -0.761 -0.426", "Hf 1.356 1.243 -1.374", "O 2.457 0.038 -2.493", "O 2.055 2.974 -2.046", "O 2.684 0.969 0.374", "O -2.708 0.959 -1.188", "P -1.800 0.337 -2.342", "O -2.538 0.409 -3.632", "O -1.419 -1.102 -1.882", "O -0.466 1.151 -2.336", "O 0.326 -2.965 1.722", "O 0.215 2.288 0.233", "O 1.371 -0.141 2.246", "H -2.152 -3.000 0.541", "H -1.761 -0.427 3.954", "H -2.098 0.999 1.813", "H 2.679 -0.899 -2.545", "H 1.580 0.112 3.156", "H 2.215 0.528 1.182", "H -2.295 0.841 -0.271", "H 1.157 -1.443 -0.558", "H 2.767 3.141 -2.678", "H -2.110 -1.750 -0.402", "H -0.396 -1.016 -1.163", "H -0.507 1.700 0.666", "H 0.717 2.699 0.953", "H 3.514 0.490 0.220", "H -0.024 -3.774 1.329"], "intermediate 2": ["O -2.053 -2.032 0.606", "Hf -0.372 -1.031 1.854", "O -1.192 -1.079 3.649", "O -1.497 0.643 1.168", "O 0.575 -0.785 -0.503", "Hf 1.308 1.250 -1.503", "O 1.910 3.011 -2.203", "O 2.495 0.149 -2.636", "O 2.644 1.039 0.253", "O -2.728 0.886 -1.173", "P -1.865 0.196 -2.333", "O -2.635 0.296 -3.607", "O -1.515 -1.225 -1.858", "O -0.519 1.006 -2.393", "O 0.463 -2.856 1.743", "O 0.151 2.278 0.112", "O 1.376 -0.011 2.215", "H -2.023 -3.002 0.603", "H -1.128 -1.744 4.349", "H -2.086 1.054 1.820", "H 1.483 3.865 -2.044", "H 1.572 0.390 3.074", "H 2.189 0.626 1.080", "H -2.307 0.780 -0.265", "H 1.276 -1.455 -0.561", "H 2.838 -0.749 -2.722", "H -2.004 -1.754 -0.358", "H -0.202 -1.107 -1.100", "H -0.529 1.685 0.598", "H 0.650 2.755 0.793", "H 3.478 0.564 0.112", "H 0.248 -3.645 1.228"], "saddle 4": ["O -0.441 -2.839 2.475", "Hf -0.655 -0.895 2.053", "O -1.582 -0.472 3.759", "O -1.228 1.065 1.160", "O 0.272 -1.252 0.000", "Hf 1.614 1.158 -1.268", "O 2.378 -0.646 -1.852", "O 2.645 2.481 -2.311", "O 0.775 2.382 0.182", "O -2.290 0.642 -3.578", "P -1.675 0.482 -2.099", "O -1.677 -0.993 -1.709", "O -2.497 1.370 -1.207", "O -0.194 0.975 -2.212", "O 2.788 0.579 0.538", "O -2.500 -1.395 0.798", "O 1.214 -0.146 2.432", "H -0.246 -3.584 1.891", "H -1.913 0.373 4.093", "H -0.432 1.623 0.863", "H 2.160 -0.998 -2.727", "H 1.479 0.130 3.322", "H -1.852 1.146 0.387", "H -1.867 0.075 -4.245", "H 1.131 -1.594 -0.301", "H 3.243 2.274 -3.044", "H 3.422 -0.142 0.398", "H -0.370 -1.282 -0.771", "H -2.853 -2.290 0.926", "H -2.361 -1.278 -0.189", "H 1.310 2.747 0.901", "H 2.200 0.303 1.334"], "intermediate 3": ["O 0.961 4.060 -0.148", "Hf 1.559 2.164 -0.434", "O 3.298 2.699 -1.239", "O 2.169 1.540 1.430", "O -0.434 1.523 0.304", "Hf -1.530 -0.249 0.016", "O -1.266 0.032 -1.997", "O -3.316 0.489 0.450", "O -2.457 -2.251 -0.339", "O 1.527 -0.784 2.367", "P 0.300 -1.584 1.782", "O 0.354 -2.983 2.312", "O -1.030 -0.822 2.064", "O 0.314 -1.476 0.216", "O -1.519 -4.353 0.897", "O 2.022 0.019 -1.045", "O 0.470 1.923 -2.397", "H 0.096 4.319 0.197", "H 3.713 3.502 -1.576", "H 3.095 1.681 1.680", "H -1.203 -0.691 -2.637", "H -0.237 1.192 -2.338", "H -3.426 -2.303 -0.328", "H 1.729 0.144 1.979", "H -0.679 2.007 1.108", "H -3.993 0.353 1.124", "H -1.079 -4.977 0.300", "H -0.793 -3.955 1.447", "H 2.002 -0.198 -1.990", "H 1.432 -0.649 -0.582", "H -2.104 -3.092 0.105", "H 0.026 2.720 -2.728"], "saddle 5": ["O -0.087 -0.915 3.829", "Hf 0.062 0.196 2.161", "O 0.264 1.945 3.104", "O -2.151 0.647 1.887", "O 0.101 1.009 0.148", "Hf 0.830 0.517 -1.837", "O 1.204 -0.653 -3.431", "O 1.280 2.229 -2.747", "O 1.630 -1.339 -0.764", "O -1.327 -1.426 -1.297", "P -2.182 -0.220 -1.667", "O -3.217 -0.619 -2.836", "O -1.203 0.826 -2.291", "O -3.041 0.344 -0.565", "O 2.728 1.119 -0.642", "O 2.016 -0.249 1.622", "O -0.723 -1.680 1.176", "H -0.263 -1.859 3.938", "H -0.184 2.297 3.884", "H -2.506 0.529 0.945", "H 1.187 -1.619 -3.431", "H 2.060 2.774 -2.573", "H 1.817 -1.151 0.199", "H 2.604 -0.683 2.257", "H -2.791 -1.001 -3.621", "H -0.554 1.720 0.069", "H 3.591 0.887 -1.022", "H 2.700 0.726 0.270", "H -2.440 1.523 2.187", "H 1.013 -2.087 -0.796", "H -1.008 -1.612 0.199", "H -1.411 -2.176 1.644"]}, "run_times": ["search by a learned potential (OrbMol-v2) plus a model of solvation (32 atoms): 880 s on 32 vCPUs (AMD EPYC).", "convergence of saddles, with the descents to their ends, by B3LYP-D4 in C-PCM water, in PySCF, 19 runs (32 atoms): 684 to 2,723 s each on 16 vCPUs (AMD EPYC, Intel Xeon).", "relaxation of the lowest candidates by B3LYP-D4 in C-PCM water, in PySCF, 12 runs (32 atoms): 433 to 1,717 s each on 16 vCPUs (AMD EPYC, Intel Xeon).", "search by a learned potential (OrbMol-v2) plus a model of solvation, 7 runs (14 to 32 atoms): 138 to 2,510 s each on 16 vCPUs (AMD EPYC, Intel Xeon).", "vibrations by B3LYP-D4 in C-PCM water, in PySCF, 13 runs (32 atoms): 1,601 to 3,173 s each on 32 vCPUs (AMD EPYC, Intel Xeon).", "def2-TZVPD single points in PySCF, in four functionals in SMD water, and in ωB97M-V also in C-PCM and a vacuum, 20 runs (32 atoms): 1,446 to 2,581 s each on 8 vCPUs (AMD EPYC, Intel Xeon).", "relaxed scan of a bond by B3LYP-D4 in C-PCM water, in PySCF (32 atoms): 1,690 s on 16 vCPUs (Intel Xeon).", "relaxation of the lowest candidates by B3LYP-D4 in C-PCM water, in PySCF, 2 runs (14 to 15 atoms): 258 to 427 s each on 8 vCPUs (AMD EPYC, Intel Xeon).", "vibrations by B3LYP-D4 in C-PCM water, in PySCF, 4 runs (14 to 17 atoms): 200 to 311 s each on 16 vCPUs (AMD EPYC).", "relaxation of the lowest candidates by B3LYP-D4 in C-PCM water, in PySCF, 4 runs (8 to 17 atoms): 66 to 276 s each on 4 vCPUs (AMD EPYC, Intel Xeon).", "def2-TZVPD single points in PySCF, in four functionals in SMD water, and in ωB97M-V also in C-PCM and a vacuum, 6 runs (8 to 17 atoms): 140 to 422 s each on 4 vCPUs (AMD EPYC, Intel Xeon).", "search by a learned potential (OrbMol-v2) plus a model of solvation, 2 runs (8 to 9 atoms): 161 to 290 s each on 4 vCPUs (AMD EPYC).", "vibrations by B3LYP-D4 in C-PCM water, in PySCF, 2 runs (8 to 9 atoms): 79 to 174 s each on 4 vCPUs (AMD EPYC)."]}